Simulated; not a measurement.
{"property": "capture of carriers at a defect's level", "host": "monoclinic HfO₂", "formula": "HfO2", "space_group": "P2_1/c", "defect": "Si on a site of Hf next to Si on a site of Hf", "symbol": "Si_Hf–Si_Hf", "level": "(+1/0)", "series": ["Capture at the levels of Si_Hf–Si_Hf in monoclinic HfO₂", "Capture at the (+1/0) level of Si_Hf in monoclinic HfO₂, alone and with a neighbouring defect"], "method": "Every value is calculated by DFT, and not measured, in our plane-wave PAW DFT code. Each is under its method's name: the screened hybrid HSE06; DD-r²SCAN, which is r²SCAN with a share of 1/ε∞ = 0.22 of unscreened exact exchange; the middle-range hybrid HISS; or plain r²SCAN, whose gap is too narrow. The cell has 144 sites, on r²SCAN's lattice, with one mean-value k-point and smooth cutoffs centred on 510 eV (HSE06 and HISS) and 540 eV (DD-r²SCAN and r²SCAN). Each charge's start came from a search of many sites, shapes and spins in r²SCAN and HSE06, on an earlier build. HSE06 relaxed those starts. To find two states that a downhill path joins, one charge's structure is then given the other charge and relaxed. Each method relaxed both states at those spins, and followed each along the line through the minima, with closed shells kept unpolarised. Lower electronic states were searched for at both minima's structures, and not at the other points. The points take a looser SCF tolerance than the default, which moved a test's energy by under 0.2 meV. Where the carrier leaves its orbital on the defect, the difference of the two curves is extended as a straight line. Levels have Kumagai and Oba's correction (Phys. Rev. B 89, 195205), and count from that method's own band edges. The ions beyond the cell are added, as a second vibration that a point charge displaces, to the relaxation energies, Huang–Rhys factors, light, barriers and cross-sections. Cross-sections follow Alkauskas, Yan and Van de Walle (Phys. Rev. B 90, 075202), on each method's anharmonic curves. All take HSE06's electron–phonon coupling with the bands within 26 meV of the edge, uncorrected for the cell's charge, and a point charge's Sommerfeld factor at HSE06's harmonic mean mass. That analysis is by our own code. There is no spin–orbit coupling, dispersion term, vibrational entropy or narrowing of the gap by vibrations.", "lab_check": {"result": "This kind missed most of the marks that were set before it was compared with measurements. Only its levels passed. The figures are HSE06's, mostly for Si, Ge and GaN, and no gate oxide or silicon nitride was checked.", "levels": "Passed in HSE06 and DD-r²SCAN, and missed in the other two. 55 of 57 were found, and missed by 0.13 eV on average (10% of the gap), and by up to 0.67. DD-r²SCAN's missed by 0.13, HISS's by 0.18 and r²SCAN's by 0.28. Differences within a host missed by 0.14 eV, which is 90% of their mean size, though those over 0.2 eV had the right sign in 93% of pairs. The only three in oxides (Ga₂O₃ and ZnO) were all about 0.4 eV too shallow (34 to 71% of their depth). HSE06's gaps of GaN and AlN are 8% too narrow, and the other hybrids' 5 to 16% too wide. Oxides' gaps may be further off.", "relaxation_energies": "Missed. 20 were too large by 0.17 eV on average (53% of the measured mean), as an offset and not a factor, and the other hybrids' were larger still. In GaN about 0.07 eV of that comes from how the measured ones are defined. Changes within a host were good to 28%, and those over 0.1 eV had the right sign in 96% of pairs. Ten phonon energies were 37% too low, largely as they leave out the ions beyond the cell.", "light": "Missed. All 16 energies were too low, by 0.45 eV on average (17%; DD-r²SCAN's missed by 12% and HISS's by 11%) and by up to 1.3 in ZnO, though changes over 0.2 eV within a host all had the right sign. Ten widths in GaN were within 11% on average, but their order was unreliable.", "cross_sections": "Missed badly. 30 of 44 got a value. The 16 that release under three times their relaxation energy were off by a median factor of 10, and by up to 10⁵. The other 14 were off by a median factor of about 6,000, and by up to 10¹⁰ or more, nearly all too low, as were all 7 at attractive centres.", "barriers": "Missed. The cross-sections' own had a value for only 11, which missed by 0.02 eV on average, or as much as their size. Of the 16 classical barriers on the curves, 8 were under 0.1 eV, and the rest were 0.12 to 2.3 eV. So a high barrier or a small cross-section here doesn't show that the real capture is slow."}, "known_error": "A random sample, of 69 levels of 25 defects, was repeated in HSE06 in a cell about twice as large, at one k-point. In gaps over 2 eV the levels moved by 0.3% of the gap on average, the relaxation energies by 1.5% of their mean and the barriers by 5% of theirs. In narrower gaps those were 1.3%, 7% and 27%, the last mostly in a few cases. Cross-sections typically moved under twofold, but at worst by over 10⁵ (in Ge). By the later, fuller set of those repeats, about one in nine distances between the minima, and one in seven Huang–Rhys factors, moved by 10% or more. Searching 26 crossings in all coordinates changed their barriers by about 20% of their mean, and lowered 5 by over 0.1 eV. In a small cell, VASP's HSE06 repeated 172 sums of the two relaxation energies to 0.3% of their mean in the wider gaps, and to 0.5% in the narrower. In one more it ended in another electronic state, and was 55% higher. A barrier that rests on an extended curve is rough. Searching 61 defects again, with three times the random moves, found a lower state at 7 of their 183 stable charges (4%).", "definitions": "Q is the mass-weighted distance along the straight line from the higher charge's minimum (x = 0) to the lower's (x = 1). A charge's relaxation energy is its energy at the other's structure above its own minimum. Its phonon energy is from the cell's curvature along Q about that minimum, and its Huang–Rhys factor counts the phonons in its relaxation. A barrier on the curves is the least classical energy at which the two states meet, with the carrier at its band's edge. Tunnelling or a crossing off the line can make a real activation energy far lower, and a repulsive centre's field adds to it. Marcus's is (released − λ)²/4λ, for the mean relaxation energy λ, where the two are within twofold. A capture is inverted if it releases more than the final charge's relaxation energy. Light's energies are vertical ones, between the level and that band's edge. They're given where they lie in the gap and both charges keep the carrier on the defect, and don't show that it glows. A width is at half height, for a Gaussian. It takes one vibration along the line for all those in the cell, and so is narrower than they would give wherever soft and stiff ones both take part. A cross-section is for direct capture by many phonons alone, into one final structure, and is the coefficient over √(3kT/m), with the density-of-states mass. It leaves out capture through excited or hydrogen-like states, other vibrations, Auger capture and light, so a real one can be far larger. The carrier is taken to be in its band, though many oxides trap holes by themselves. A host's atom between the sites, with an empty site beside it, has sometimes just swung aside by about 1 Å, with its bonds whole. A small v is a vacancy.", "notes_with_values_in_HSE06_unless_they_name_another_method": ["In this host HSE06 traps a hole with no defect, about 0.11 eV from its band's edge. So a defect binds one only by as much as its level is deeper than that."], "band_gap_eV": {"HSE06": 5.72, "DD-r²SCAN": 6.58, "HISS": 6.58, "r²SCAN": 4.59}, "level_above_valence_band_eV": {"HSE06": 0.94, "DD-r²SCAN": 1.38, "HISS": 1.37, "r²SCAN": 0.3}, "distance_between_the_minima_u½Å": {"HSE06": 3.51, "DD-r²SCAN": 3.64, "HISS": 3.77, "r²SCAN": 3.12}, "longest_move_of_an_atom_Å": {"HSE06": 0.25, "DD-r²SCAN": 0.25, "HISS": 0.27, "r²SCAN": 0.2}, "part_of_each_relaxation_energy_from_ions_beyond_the_cell_eV": 0.28, "states": [{"charge": 1, "net_spin_μB": 1, "structure_in_HSE06": "One Si lies 0.53 Å from a 7-fold site of Hf, with 4 O at 1.64 to 1.71 Å. One Si lies 0.39 Å from a 7-fold site of Hf, with 5 O at 1.69 to 1.89 Å. Those two atoms are 4.28 Å apart. Of the host's other atoms, these have drawn apart: Hf–O from 2.24 to 2.94 Å.", "relaxation_is_a_rough_one_from_an_extended_curve_in": "HSE06, DD-r²SCAN, HISS and r²SCAN", "relaxation_energy_eV": {"HSE06": 1.26, "DD-r²SCAN": 1.36, "HISS": 1.51, "r²SCAN": 1.05}, "phonon_energy_meV": {"HSE06": 28, "DD-r²SCAN": 28, "HISS": 29, "r²SCAN": 26}, "Huang_Rhys_factor": {"HSE06": 38.0, "DD-r²SCAN": 42.0, "HISS": 46.0, "r²SCAN": 33.0}}, {"charge": 0, "net_spin_μB": 0, "structure_in_HSE06": "One Si lies 0.52 Å from a 7-fold site of Hf, with 4 O at 1.64 to 1.71 Å. One Si lies on a 7-fold site of Hf, with 5 O at 1.72 to 1.90 Å. Those two atoms are 4.17 Å apart. Of the host's other atoms, these have drawn apart: Hf–O from 2.24 to 2.92 Å.", "relaxation_energy_eV": {"HSE06": 1.77, "DD-r²SCAN": 1.86, "HISS": 2.0, "r²SCAN": 1.46}, "phonon_energy_meV": {"HSE06": 32, "DD-r²SCAN": 32, "HISS": 33, "r²SCAN": 32}, "Huang_Rhys_factor": {"HSE06": 50.0, "DD-r²SCAN": 52.0, "HISS": 56.0, "r²SCAN": 40.0}}], "electron_capture": {"reaction": "Si_Hf–Si_Hf(+1) + e⁻ → Si_Hf–Si_Hf(0)", "centre": "attractive", "energy_released_eV": {"HSE06": 4.78, "DD-r²SCAN": 5.2, "HISS": 5.2, "r²SCAN": 4.28}, "barrier_rests_on_an_extended_curve_in": "r²SCAN", "Marcus's_barrier_eV": {"HSE06": 1.75, "DD-r²SCAN": 2.0, "HISS": 1.7, "r²SCAN": 1.83}, "emitted_light_eV": {"HSE06": 3.0, "DD-r²SCAN": 3.34, "HISS": 3.2, "r²SCAN": 2.82}, "its_width_at_0_K_eV": {"HSE06": 0.66, "DD-r²SCAN": 0.67, "HISS": 0.68, "r²SCAN": 0.62}, "doubts_on_the_cross_section": "An attractive centre often captures much faster through its hydrogen-like states.", "direct_multiphonon_cross_section_at_300_K_cm²": {"HSE06": "under 1e-24", "DD-r²SCAN": "under 1e-24", "HISS": "under 1e-24", "r²SCAN": "under 1e-24"}, "in_HSE06": {"coupling_eV_per_u½Å": 0.0077, "coupling_taken_at": "Si_Hf–Si_Hf(+1)", "Sommerfeld_factor_at_300_K": 10.0}}, "hole_capture": {"reaction": "Si_Hf–Si_Hf(0) + h⁺ → Si_Hf–Si_Hf(+1)", "centre": "neutral", "energy_released_eV": {"HSE06": 0.94, "DD-r²SCAN": 1.38, "HISS": 1.37, "r²SCAN": 0.3}, "barrier_rests_on_an_extended_curve_in": "HSE06, DD-r²SCAN, HISS and r²SCAN", "barrier_on_the_curves_eV": {"HSE06": 0.03, "DD-r²SCAN": 0.0, "HISS": 0.0}, "Marcus's_barrier_eV": {"HSE06": 0.05, "DD-r²SCAN": 0.01, "HISS": 0.02, "r²SCAN": 0.18}, "absorbed_light_that_frees_the_carrier_eV": {"HSE06": 2.72, "DD-r²SCAN": 3.24, "HISS": 3.37, "r²SCAN": 1.76}, "direct_multiphonon_cross_section_at_300_K_cm²": {"HSE06": 9.1e-16, "DD-r²SCAN": 2.4e-15, "HISS": 2.1e-15, "r²SCAN": 7.4e-18}, "its_range_among_the_hybrids_in_decades": 0.4, "in_HSE06": {"coupling_eV_per_u½Å": 0.0071, "coupling_taken_at": "Si_Hf–Si_Hf(+1)", "Sommerfeld_factor_at_300_K": 1.0, "coefficient_at_300_K_cm³_per_s": 6e-09, "cross_section_cm²": {"150 K": 1.2e-15, "450 K": 7.6e-16}, "its_activation_energy_near_300_K_eV": -0.01}}, "agreement_between_methods": {"the_level_lies": {"in the gap's lower half": "HSE06, DD-r²SCAN, HISS and r²SCAN"}, "the_lower_barrier_on_the_curves_is": {"the hole's": "HSE06, DD-r²SCAN, HISS and r²SCAN"}, "the_electron's_capture_is": {"inverted": "HSE06, DD-r²SCAN, HISS and r²SCAN"}, "the_hole's_capture_is": {"not inverted": "HSE06, HISS and r²SCAN", "inverted": "DD-r²SCAN"}, "range_of_λ_among_the_hybrids_as_percent_of_its_mean": 14}, "atoms_in_HSE06": {"orbital_that_takes_the_carrier": "By Löwdin's projections at x = 0.5 and one k-point, which can make like atoms differ, it has 40% on O11 (mostly p) and 39% on O7 (mostly p), and 6% on the half of the atoms that is furthest from the defect.", "bonds_and_near_distances_that_change_most_Å_from_+1_to_0": ["O7–O11 2.14 → 2.53", "O7–Hf4 2.590 → 2.246", "Hf1–O11 2.128 → 2.019", "Hf2–O11 2.172 → 2.075", "Hf4–O14 2.039 → 2.135", "Hf5–O3 2.618 → 2.541", "Hf3–O12 2.091 → 2.161"], "columns": "atom | place at x = 0, in Å from the defect's middle | move to x = 1, in Å | moments at x = 0 and 1, in μB | Bader charges likewise", "nearest_atoms": ["Si1 | 0.34 1.57 -1.42 | -0.01 0.00 -0.01 | 0.00 0.00 | 3.28 3.28", "Si2 | -0.34 -1.57 1.42 | -0.08 0.12 -0.06 | 0.01 0.00 | 3.29 3.27", "O1 | 1.63 0.58 -1.18 | -0.01 0.00 0.00 | 0.00 0.00 | -1.52 -1.52", "O2 | 0.91 2.93 -2.15 | 0.00 0.00 -0.01 | 0.00 0.00 | -1.56 -1.56", "O3 | -0.74 0.61 -2.25 | 0.01 0.01 -0.04 | 0.00 0.00 | -1.58 -1.58", "O4 | 0.42 -2.79 0.54 | -0.04 0.09 -0.03 | 0.00 0.00 | -1.53 -1.53", "O5 | 0.39 2.07 0.21 | 0.02 0.04 -0.01 | 0.00 0.00 | -1.53 -1.53", "O6 | 0.17 -2.03 3.01 | -0.04 0.05 -0.04 | 0.00 0.00 | -1.49 -1.48", "O8 | 0.97 -0.39 1.48 | 0.00 0.05 0.00 | 0.01 0.00 | -1.49 -1.48", "O9 | -1.91 -2.43 2.03 | -0.04 0.04 -0.04 | 0.00 0.00 | -1.49 -1.49", "O10 | -1.75 0.27 2.48 | 0.01 -0.02 0.06 | 0.01 0.00 | -1.37 -1.37", "O11 | -1.93 -2.57 -0.62 | -0.03 -0.17 -0.10 | 0.41 0.00 | -1.09 -1.34", "Hf1 | -0.20 -3.52 -1.42 | -0.04 0.01 -0.01 | 0.01 0.00 | 2.78 2.77", "Hf2 | -2.82 -3.97 0.78 | 0.03 0.02 -0.05 | 0.01 0.00 | 2.78 2.78", "Hf3 | -2.35 -0.92 -1.79 | 0.03 -0.06 0.10 | 0.00 0.00 | 2.79 2.78", "Hf4 | -2.83 1.22 0.84 | 0.09 -0.08 -0.02 | 0.01 0.00 | 2.78 2.79", "Hf5 | -1.99 1.33 -4.43 | 0.00 -0.03 0.04 | 0.00 0.00 | 2.77 2.77", "O12 | -3.02 -0.24 -3.65 | 0.00 -0.01 0.05 | 0.00 0.00 | -1.38 -1.37", "O13 | -3.61 -4.69 -1.12 | -0.07 -0.09 0.02 | 0.02 0.00 | -1.35 -1.35", "O14 | -4.57 2.25 0.56 | 0.03 0.00 -0.02 | 0.00 0.00 | -1.35 -1.35"]}, "curves_in_HSE06": {"columns": "x | Q in u½Å | the cell's energy in eV above its own minimum, of Si_Hf–Si_Hf(+1) | of Si_Hf–Si_Hf(0). Brackets mark a point that the curve leaves out, as one charge's electrons are changing their state there or before it, and a dash one that wasn't obtained.", "points": ["-1.32 | -4.64 | 2.622 | (7.964)", "-0.69 | -2.42 | 0.624 | 4.338", "-0.36 | -1.27 | 0.161 | 2.788", "0.00 | 0.00 | 0.000 | 1.490", "0.25 | 0.88 | 0.069 | 0.837", "0.50 | 1.75 | 0.262 | 0.374", "0.75 | 2.63 | 0.555 | 0.094", "1.00 | 3.51 | (0.899) | 0.000", "1.31 | 4.58 | (1.092) | 0.147", "1.61 | 5.66 | – | 0.616", "1.91 | 6.70 | – | 1.426", "2.20 | 7.72 | – | 2.637"]}, "host_crystal": {"primitive_cell_Å": ["5.1136 0.0000 -0.0068", "0.0000 5.1816 0.0000", "-0.8647 0.0000 5.2237"], "supercell_matrix": [[-1, 2, -1], [1, 2, 1], [2, -1, -1]], "nearest_image_Å": 12.4, "means_over_directions_in_r²SCAN": {"optical_permittivity": 4.55, "static_permittivity": 17.6, "mean_longitudinal_optical_phonon_meV": 83}, "masses_of_one_band_and_valley_in_HSE06": {"electron": {"density_of_states": 1.6, "harmonic_mean": 1.3}, "hole": {"density_of_states": 3.1, "harmonic_mean": 2.7}}}, "run_times": ["HSE06 relaxation and search for lower electronic states in our DFT code, 3 runs (144 atoms): 29 to 35 s each on one H100.", "HSE06 in our DFT code: both charges' relaxations, the points of both curves, and the searches for lower electronic states (144 atoms): 215 s on one H100.", "HSE06 relaxation of the perfect supercell, and band edges in the primitive cell, in our DFT code (144 atoms): 19 s on one H200.", "HSE06 electron–phonon couplings with the band edges in our DFT code (144 atoms): 167 s on one H100.", "DD-r²SCAN in our DFT code: both charges' relaxations, the points of both curves, and the searches for lower electronic states (144 atoms): 270 s on one H100.", "DD-r²SCAN relaxation of the perfect supercell, and band edges in the primitive cell, in our DFT code (144 atoms): 17 s on one H200.", "HISS in our DFT code: both charges' relaxations, the points of both curves, and the searches for lower electronic states (144 atoms): 280 s on one H100.", "HISS relaxation of the perfect supercell, and band edges in the primitive cell, in our DFT code (144 atoms): 49 s on one H200.", "r²SCAN in our DFT code: both charges' relaxations, the points of both curves, and the searches for lower electronic states (144 atoms): 1,347 s on 32 vCPUs (AMD EPYC 9755).", "r²SCAN relaxation of the perfect supercell, and band edges in the primitive cell, in our DFT code (144 atoms): 20 s on 32 vCPUs (AMD EPYC)."]}